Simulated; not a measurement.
{"formula": "MnIr5", "space_group": "Cm", "property": "Bader charges", "method": {"name": "r²SCAN, with Bader's analysis of the density", "program": "our DFT code", "known_error": "In our tests on over 100 crystals, our DFT code's and VASP's mean charges of an element differed by 0.01 e in the median, and by about 0.3 e at most, in perchlorates, where our DFT code's match a calculation with all the electrons."}, "notes": ["Sites are numbered by element in the order of the structure's list, and are given only where an element's atoms differ by 0.05 e or more.", "A Bader charge is not an oxidation state: in a salt it's usually smaller, and in an alloy it also counts how the atoms share the space.", "Our own script averages the atoms' charges, and gives any maximum of the density on a bond between two like atoms of a non-metal or metalloid to those atoms.", "Electrons between the atoms, as in an electride, count as an atom's unless the density has a maximum there.", "The values leave out spin–orbit coupling.", "The remaining notes are on the crystal's structure and ground state.", "r²SCAN can give a metal moments that are too large, or that the real one lacks, and can choose the wrong order."], "caution": "The crystal's structure or ground state is in some doubt; see the notes after the results.", "values": {"mean_charges_e": {"Mn": 0.95, "Ir": -0.19}, "charges_of_unlike_sites_e": {"Ir1": -0.12, "Ir2": -0.19, "Ir3": -0.19, "Ir4": -0.19, "Ir5": -0.26}, "mean_basin_volumes_Å3": {"Mn": 9.4, "Ir": 15.0}}, "structure": {"cell": {"a": 9.884, "b": 2.729, "c": 6.489, "beta": 104.78}, "sites": [["Mn", "2a", 0, 0, 0], ["Ir", "2a", 0.0545, 0, 0.6114], ["Ir", "2a", 0.3325, 0, 0.6725], ["Ir", "2a", 0.3845, 0, 0.278], ["Ir", "2a", 0.662, 0, 0.3288], ["Ir", "2a", 0.7223, 0, 0.9476]], "relaxed_in": "r²SCAN", "starting_structure": "a calculated one from the Alexandria database"}, "ground_state": {"method": "r²SCAN", "program": "our DFT code", "energy_above_hull_meV_per_atom": 60, "magnetic_order": "antiferromagnetic"}, "notes_on_the_results": {"notes": ["The remaining notes are on the crystal's structure and ground state.", "Another structure of this formula, one from Alexandria in space group P2/m, lies 42 meV per atom below the crystal."]}, "run_times": {"this_property": ["Our DFT code, r²SCAN single point with Bader charges (12 atoms, 576 k-points, spin-polarised): 3.5 min on 16 vCPUs (AMD EPYC)."]}}